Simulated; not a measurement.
{"formula": "Sn5Te6", "space_group": "R-3m", "property": "surface energy and work function", "of": {"face": "(1 0 -1 1)", "termination": "half a plane of Sn, with Te at 0.32 Å, Te at 0.71 Å, Sn at 1.03 Å, Te at 1.36 Å and Sn at 1.70 Å beneath it as cut"}, "method": {"name": "r²SCAN+rVV10 on a slab", "program": "dft", "known_error": "In our r²SCAN tests, work functions were 0.2 eV too low on average and up to 0.7 (37 faces of 16 crystals), and five elements' mean surface energies within 21% of measurement; compounds' are untested."}, "notes": ["The surface stress is rough: in our test on one face of a metal, it went from 0.8 to 1.9 N/m with the mesh and the thickness.", "Layers, chains or molecules can stay where the learned potential left them, with forces under the limit, so the outer atoms' moves are unsure.", "The cut leaves half of one plane on each side, and a face that ends in a whole plane can have very different values.", "The cut breaks 13.9 Sn–Te (2.96 to 3.31 Å) bonds per nm², for the two new faces together.", "The slab is bare and stoichiometric. A learned potential (PET-OMat) chose its cut and starting positions, from which r²SCAN+rVV10 relaxed it, with its middle held. A reconstruction may have been missed, and no other thickness was tried.", "The values leave out spin–orbit coupling."], "caution": "Some of these results are doubtful; see the notes after them.", "structure": {"cell": {"a": 4.34, "c": 64.353}, "sites": [["Sn", "3a", 0, 0, 0], ["Sn", "6c", 0, 0, 0.2744], ["Sn", "6c", 0, 0, 0.4524], ["Te", "6c", 0, 0, 0.0855], ["Te", "6c", 0, 0, 0.1897], ["Te", "6c", 0, 0, 0.3617]], "relaxed_in": "r²SCAN+rVV10", "starting_structure": "a calculated one, made by putting other elements into a structure from the Materials Project or the Crystallography Open Database and relaxing it with the learned potential PET-OMat", "slab": {"atoms": 66, "thickness_A": 11.3, "surface_cell": {"a": 8.68, "b": 21.6, "gamma": 95.8}}}, "values": {"surface_energy_J_per_m2": 0.51, "work_function_eV": 4.53, "tensile_surface_stress_averaged_over_directions_N_per_m": 0.6, "outer_atoms_move_out_from_slab_middle_A": {"Sn": -0.07}}, "ground_state": {"method": "r²SCAN+rVV10", "program": "dft", "energy_above_hull_meV_per_atom": 0, "magnetic_order": "none"}, "notes_on_the_results": {"notes": ["Relaxing forms new Te–Te bonds of 2.89 Å.", "It moves Te atoms by up to 1.1 Å, so the values are of a face that has rearranged, and may no longer end as it was cut.", "Another cut of this face gives 0.48 J/m², as the mean of its two sides."]}, "run_times": {"this_property": ["The learned potential PET-OMat, first guess at the structure, which DFT may not use (11 atoms): 11 s on 4 vCPUs (AMD EPYC).", "The learned potential PET-OMat, screening and relaxations of candidate slabs, 3 runs (at most 112 atoms): from 90 s (1 face) to 4.9 min (15 faces) on 16 vCPUs, summing to 8.9 min.", "r²SCAN+rVV10 relaxation in a fixed cell (11 atoms, 81 k-points, cell with vacuum, 6 steps): 28 s on 4 vCPUs (AMD EPYC).", "r²SCAN+rVV10 single point, 2 runs (11 atoms): 19 s (169 k-points, cell with vacuum) and 98 s (676 k-points) on 4 vCPUs.", "r²SCAN+rVV10 relaxation in a fixed cell, 5 runs (cell with vacuum): from 51 s (33 atoms, 18 k-points, 7 steps) to 4.8 min (66 atoms, 10 k-points, 8 steps) on 16 vCPUs, summing to 16 min.", "r²SCAN+rVV10 single point (33 atoms, 39 k-points, cell with vacuum): 4 s on one H100 GPU.", "r²SCAN+rVV10 single point (11 atoms, 702 k-points): 3.8 min on 4 vCPUs (Intel Xeon 6975P-C).", "r²SCAN+rVV10 single point, 7 runs: from 66 s (22 atoms, 378 k-points) to 4.7 min (66 atoms, 21 k-points, cell with vacuum) on 16 vCPUs, summing to 17 min.", "Together these used 12 vCPU-hours and 4 s of an H100.", "These runs were for 6 cuts of its faces together."]}}